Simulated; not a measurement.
{"step": "SiCl2CH3* → CH3* + SiCl2*", "face": "tetragonal WSi₂(112)", "about": "Part of a network of reactions for the thermal atomic layer deposition of WSi2 on itself. The slab was cut from the crystal at rev-vdW-DF2's lattice (a = 3.226, c = 7.858 Å), and is 8.4 Å thick, with its lowest 57% of atoms held and Si outermost. In rev-vdW-DF2 it had the lowest surface energy of 19 endings of 9 low-index faces that aren't polar, each in its smallest cell, at chemical potentials midway between those of the film's equilibria with its two neighbouring solids. In rev-vdW-DF2's tests of this slab with Cl, CO and an adatom, a finer k-mesh than the energies' moved an energy of adsorption by up to 0.005 eV (0.3%), a wider cell (where the site was the same) by 0.04 eV (2.4%), and more held layers by 0.09 eV (5.5%), where the percentages are of those energies' mean size. Its outer atoms shift off their symmetric places, in patterns that lie within 0.02 eV a cell of one another. The film is taken to be this form of the crystal, though it may grow in another, or be amorphous.", "method": "Plane-wave PAW DFT in our DFT code. rev-vdW-DF2 made the structures and vibrations, from starts that learned potentials proposed, and r²SCAN+rVV10, optB88-vdW and RPBE are single points on those structures. optB88-vdW is close kin to rev-vdW-DF2, so their agreement shows little, and RPBE has no dispersion, so it binds large fragments too weakly. A star marks what is adsorbed. Each fragment is alone in its cell on a clean face, where a film that grows is crowded and rough. Energies are electronic, with no zero-point energy unless they say so. The slab is W24Si60, with its lowest 48 atoms held, in a cell of 1.24 nm² by 25 Å, with a dipole correction. Its k-mesh is 2×2 shifted for structures and 3×3 for energies, which are extrapolated from a Gaussian smearing of 0.2 eV. Each energy had a search for lower electronic states. rev-vdW-DF2's also tested for a magnet, and the other methods have spin only where it found one. Wavenumbers are with the slab held still, so by the reduced mass the stretch of a bond to one of its atoms is too low, by up to about half where that atom is much the lighter. Reactants and products are each at their lowest found, and apart, from runs that aren't among those timed here. Atoms count as bonded within 1.22 times the sum of their covalent radii plus 0.1 Å, and hollows of different stacking aren't told apart.", "search": "The learned potential PET-MAD began 18 scans and 40 guesses with the bonds half made, and refined the lowest, which it also tried at 24 other places. Another learned potential climbed from 32 copies of the lowest tops. DFT tried 2 of the lowest paths, and a lower one may exist. Moves between sites and conformers are taken to be faster than the step. One calculator jumped between all these structures, which is the likely cause of any warning on its trajectory's energy.", "known_errors": ["Against 15 barriers of small molecules on Ru, Rh, Ir and NiAl, derived from measurements (three are those of functionals that match molecular beams, one of them RPBE), the mean absolute error was 0.41 eV (46% of the mean size) in rev-vdW-DF2, 0.50 (55%) in r²SCAN+rVV10, 0.35 (39%) in optB88-vdW and 0.16 (18%) in RPBE. On average rev-vdW-DF2 put the 7 from the gas 0.56 eV (77%) too low, the 5 splittings on the surface 0.29 eV (31%) too low and the 3 recombinations 0.28 eV (22%) too high. In rev-vdW-DF2, 29 differences between them of over 0.2 eV (0.87 on average) were 58% off, and 86% had the right sign. So rev-vdW-DF2 missed our pass mark (0.2 eV and 25%, with differences under 50% off and 85% right in sign). RPBE met it. Trends between faces are barely tested. No measured case had a halogen, a precursor or a large ligand, or was on Mo or a silicide.", "A random 162 steps were searched again on PET-MAD alone, about three times as hard and from another seed. In rev-vdW-DF2 its top was over 0.1 eV lower (about 14% of a typical barrier) in 24, and that much higher in 11. Only 10 of the lower ones were converged saddles that lead to the products, and those were at most 0.5 eV lower.", "As a test of the program alone, VASP made r²SCAN+rVV10 single points on the same structures for 1099 steps of smaller fragments without spin. Its barriers differed from our DFT code's by a mean 0.004 eV (0.6% of their mean size), and by at most 0.03."], "outcome": "On the lowest proposed path DFT couldn't converge this step's saddle, so the barrier is only an estimate, which may be too high or too low. The top is no stationary point: DFT relaxed it with its reacting coordinates held where PET-MAD's path was highest, and with springs on any other bond within the adsorbate that was about to part. ", "reaction_energy_eV": {"rev-vdW-DF2": -0.22, "r²SCAN+rVV10": -0.3, "optB88-vdW": -0.14, "RPBE": -0.02, "range": "0.28 eV, 165% of their mean size (0.16 eV without RPBE)", "signs": "too near zero to tell"}, "in_rev-vdW-DF2": {"apart": {"SiCl2CH3*": "Si to 1 Si", "CH3*": "C to 1 Si", "SiCl2*": "Si to 1 Si and 1 W"}, "at_the_top": {"bonds_to_the_slab_Å": {"C1–Si(s)": [2.15], "Si5–W(s)": [2.5], "Si5–Si(s)": [2.61, 2.86]}, "own_bonds_Å": {"C1–H2": 1.1, "C1–H3": 1.11, "C1–H4": 1.1, "C1–Si5": 2.14, "Si5–Cl6": 2.1, "Si5–Cl7": 2.12}, "bader_charge_e": -0.44, "bader_charges_e": {"C1": -0.8, "H2": 0.06, "H3": 0.09, "H4": 0.06, "Si5": 1.63, "Cl6": -0.74, "Cl7": -0.74}, "work_function_eV": {"clean": 4.63, "with_it": 4.58}, "d_band_centre_of_the_bonded_atoms_when_clean_eV": -0.31, "largest_move_of_a_slab_atom_Å": 0.22, "wavenumbers_cm-1": "153i 46 62 89 127 128 180 205 278 290 396 464 483 632 721 1230 1355 1377 2894 2940 3024", "structure_Å": "C1 0.00 0.00 2.13; H2 -0.31 1.05 2.20; H3 -0.35 -0.49 3.05; H4 1.10 -0.08 2.24; Si5 -1.47 -1.37 1.37; Cl6 -3.02 -0.59 2.57; Cl7 -0.76 -3.02 2.49; Si(s) 0.32 -0.04 0.01; W(s) -1.65 -1.44 -1.12; Si(s) -3.23 -3.17 0.03"}}, "run_times": ["a search for a fragment's poses with the learned potential PET-MAD (91 atoms): 558 s on 16 vCPUs (AMD EPYC).", "a search for a step's saddles with the learned potential PET-MAD (91 atoms): 2,652 s on 16 vCPUs (AMD EPYC).", "rev-vdW-DF2 search for a saddle and its ends in our DFT code, with the learned potential PET-MAD choosing the steps, 2 runs (91 atoms): 713 to 1,063 s each on 16 vCPUs (AMD EPYC).", "rev-vdW-DF2 relaxation of a slab in our DFT code (84 atoms): 26 s on 16 vCPUs (AMD EPYC).", "rev-vdW-DF2 single point on a slab in our DFT code, with a search for lower electronic states, 3 runs (84 to 91 atoms): 16 to 318 s each on 16 vCPUs (AMD EPYC).", "r²SCAN+rVV10 single point on a slab in our DFT code, with a search for lower electronic states, 2 runs (84 to 91 atoms): 82 to 166 s each on 16 vCPUs (AMD EPYC).", "optB88-vdW single point on a slab in our DFT code, with a search for lower electronic states, 2 runs (84 to 91 atoms): 29 to 75 s each on 16 vCPUs (AMD EPYC).", "RPBE single point on a slab in our DFT code, with a search for lower electronic states, 2 runs (84 to 91 atoms): 19 to 62 s each on 16 vCPUs (AMD EPYC).", "searches for saddles and their ends with a learned potential, and not DFT (91 atoms): 17 s on one shared H100.", "rev-vdW-DF2 force constants of an adsorbate by finite differences in our DFT code, 2 runs (91 atoms): 344 to 385 s each on 16 vCPUs (AMD EPYC)."]}